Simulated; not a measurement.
{"formula": "AlF3", "space_group": "P4/nmm", "property": "relaxed structure and formation energy", "method": {"name": "r²SCAN", "program": "dft", "known_error": "On oxides and halides in our tests, it missed measured formation enthalpies by 0.07 eV per atom and volumes by 1% on average. Its competing phases and elements may have used one too. Put on one zero, their energies agreed within 0.13 meV per atom in nine of ten, but about one magnetic run in fifty ended in another state."}, "notes": ["A learned potential took the relaxation's first steps, and DFT finished it. No distortion of lower symmetry was looked for, except any that an order of spins or orbitals brings, so the crystal may be unstable against one.", "The hull is built from a list of measured and predicted phases of these elements, in the same method. Most of those were relaxed by a learned potential and then loosely by DFT, which in a few left the potential's cell as it was.", "A label such as Al1 counts that element's sites, in the structure's order.", "The formation energy is relative to fcc Al and F₂ molecules.", "A real form can lie above another if it is made at high pressure or temperature. DFT can also misrank two forms, as r²SCAN puts rutile above anatase, and hcp Co above bcc.", "The gap of a halide in r²SCAN is typically 25 to 35% too narrow, by our tests."], "structure": {"origin_choice": 2, "cell": {"a": 10.2, "c": 7.188}, "sites": [["Al", "2c", 0.25, 0.25, 0.0907], ["Al", "2c", 0.25, 0.25, 0.5876], ["Al", "4d", 0, 0, 0], ["Al", "8i", 0.25, 0.5864, 0.6715], ["F", "2c", 0.25, 0.25, 0.3378], ["F", "2c", 0.25, 0.25, 0.8412], ["F", "4f", 0.75, 0.25, 0.2448], ["F", "8h", 0.1267, 0.8733, 0.5], ["F", "8i", 0.25, 0.0764, 0.5887], ["F", "8j", 0.1212, 0.1212, 0.0909], ["F", "16k", 0.0516, 0.6225, 0.1629]], "relaxed_in": "r²SCAN", "before_relaxation": {"source": "a measured one from the Crystallography Open Database", "space_group": "P4/nmm", "origin_choice": 2, "cell": {"a": 10.184, "c": 7.174}, "sites": [["Al", "2c", 0.25, 0.25, 0.0918], ["Al", "2c", 0.25, 0.25, 0.5879], ["Al", "4d", 0, 0, 0], ["Al", "8i", 0.25, 0.5865, 0.6713], ["F", "2c", 0.25, 0.25, 0.3367], ["F", "2c", 0.25, 0.25, 0.8394], ["F", "4f", 0.75, 0.25, 0.2442], ["F", "8h", 0.1267, 0.8733, 0.5], ["F", "8i", 0.25, 0.0781, 0.5895], ["F", "8j", 0.1215, 0.1215, 0.0911], ["F", "16k", 0.0524, 0.6216, 0.161]]}}, "values": {"formation_energy_eV_per_atom": -3.847, "energy_above_hull_meV_per_atom": 23, "cohesive_energy_eV_per_atom": 5.4, "band_gap_eV": 8.61, "gap_is_direct": true, "least_direct_gap_eV": 8.61, "density_g_per_cm3": 2.98, "volume_Å3_per_atom": 11.68, "magnetic_order": "none", "dimensions_of_bonding": 3, "is_polar": false, "nearest_neighbours_Å": {"Al–F": 1.76}, "neighbours": {"Al1 and Al3": "6 F at 1.78 to 1.87 Å [AlF₆ octahedron]", "Al2 and Al4": "6 F at 1.76 to 1.82 Å [AlF₆ octahedron]", "F1, F2, F5, F6 and F7": "2 Al at 1.76 to 1.87 Å (159 to 180° apart)", "F3 and F4": "2 Al at 1.77 to 1.81 Å (140 to 141° apart)"}, "shortest_distances_of_other_pairs_Å": {"Al–Al": 3.34}, "lowest_mixture_of_other_formulas": [{"formula": "F2", "space_group": "C2/c", "share_of_atoms": 0.75, "formation_energy_eV_per_atom": -0.048, "structure_is_from": "the Materials Project"}, {"formula": "Al", "share_of_atoms": 0.25}], "energy_above_that_mixture_meV_per_atom": -3811}, "measured": ["Measured at an unlisted temperature: a = 10.184 Å and c = 7.174 Å (Journal of Solid State Chemistry, 1992; COD 1000110). The relaxed volume is 0.5% larger. In the measured cell, the relaxed fractional coordinates put every atom within 0.02 Å of its measured place.", "Measured on AlF3 (R-3c): band gap 11.0 eV (approximate value).", "Measured on AlF3 (R-3c): cohesive energy 2067.5 kJ/mol, or 5.3571 eV per atom (298.15 K, enthalpy of atomisation at 298 K).", "Measured on AlF3 (R-3c): cohesive energy 2067.5 kJ/mol (298 K, standard enthalpy of atomisation).", "Measured on AlF3 (R-3c): cohesive energy 5.35 eV per atom (heats of formation).", "Measured on AlF3 (trigonal, R-3c): density 3.1 g/cm³.", "Measured on AlF3 (R-3c): density 3.07 g/cm³ (288 to 298 K).", "Measured on AlF3 (R-3c): formation enthalpy -1504 kJ/mol, or -3.897 eV/atom (298 K).", "Measured on AlF3 (R-3c): formation enthalpy -1510.4 kJ/mol (single crystal, 298.15 K, fluorine combustion calorimetry).", "Measured on AlF3 (hexagonal, R-3c): formation enthalpy -1510.4 kJ/mol (298 K).", "Measured: volume 11.63 Å³/atom (diffraction)."], "notes_on_the_results": {"notes": ["Through its 6 F, each Al shares corners with 6 Al (Al–F–Al 140 to 180°).", "The crystal lies 23 meV per atom above another structure of this formula, a measured one (COD 1000467) in space group R-3c. That structure has a formation energy of −3.870 eV per atom and 10.8 Å³ per atom, and is listed with 8 atoms in its primitive cell. On its own mesh of k-points, that structure's gap is 9.1 eV in r²SCAN.", "No moments survive from a start with parallel spins.", "The band gap is direct, at Γ."]}, "run_times": {"relaxation_and_ground_state": ["The learned potential PET-MAD, first guess at the structure, which DFT may not use (64 atoms): 20 s on 4 vCPUs (AMD EPYC).", "r²SCAN single point, 2 runs (64 atoms): 47 s (16 k-points, spin-polarised) and 92 s (54 k-points) on 4 vCPUs.", "r²SCAN relaxation (64 atoms, 16 k-points, 5 steps): 77 s on 4 vCPUs (Intel Xeon Platinum 8375C).", "r²SCAN single point with band energies, 2 runs (64 atoms, 16 k-points): 14 s (bands at 3 k-points) and 35 s (bands at 31 k-points) on 4 vCPUs (AMD EPYC 9R45).", "Together these used 19 vCPU-minutes."]}}